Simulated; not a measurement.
{"formula": "HgTe", "space_group": "Fm-3m", "property": "surface energy and work function", "of": {"face": "(2 1 0)", "termination": "half a plane of HgTe, with HgTe at 1.35 Å beneath it as cut"}, "method": {"name": "r²SCAN+rVV10 on a slab", "program": "dft", "known_error": "In our r²SCAN tests, work functions were 0.2 eV too low on average and up to 0.7 (37 faces of 16 crystals), and five elements' mean surface energies within 21% of measurement; compounds' are untested."}, "notes": ["The surface stress is rough: in our test on one face of a metal, it went from 0.8 to 1.9 N/m with the mesh and the thickness.", "The cut leaves half of one plane on each side, and a face that ends in a whole plane can have very different values.", "The cut breaks 14.7 Hg–Te (3.02 Å) bonds per nm², for the two new faces together.", "The slab is bare and stoichiometric. A learned potential (PET-OMat) chose its cut and starting positions, from which r²SCAN+rVV10 relaxed it, with its middle held. A reconstruction may have been missed, and no other thickness was tried.", "The values leave out spin–orbit coupling.", "The remaining notes are on the crystal's structure and ground state.", "A real form can lie above another if it is made at high pressure or temperature. DFT can also misrank two forms, as r²SCAN puts rutile above anatase, and hcp Co above bcc."], "caution": "The crystal's structure or ground state is in some doubt; see the notes after the results.", "values": {"surface_energy_J_per_m2": 0.48, "work_function_eV": 4.96, "tensile_surface_stress_averaged_over_directions_N_per_m": 0.8, "outer_atoms_move_out_from_slab_middle_A": {"Te": 0.0, "Hg": -0.21}}, "measured": ["Measured on HgTe (F-43m): work function 5.9 eV."], "structure": {"cell": {"a": 6.045}, "sites": [["Hg", "4a", 0, 0, 0], ["Te", "4b", 0.5, 0.5, 0.5]], "relaxed_in": "r²SCAN+rVV10", "starting_structure": "a calculated one from the Materials Project", "slab": {"atoms": 48, "thickness_A": 16.2, "surface_cell": {"a": 6.04, "b": 13.52, "gamma": 90.0}}}, "ground_state": {"method": "r²SCAN+rVV10", "program": "dft", "energy_above_hull_meV_per_atom": 94, "magnetic_order": "none"}, "notes_on_the_results": {"notes": ["Another cut of this face gives 0.45 J/m².", "The remaining notes are on the crystal's structure and ground state.", "The crystal's relaxation moved far from the starting structure.", "The crystal's relaxation began in space group Cmcm with 4 atoms in the primitive cell, and ended within 0.03 Å of the higher symmetry of space group Fm-3m.", "The crystal lies 94 meV per atom above another structure of this formula, a measured one (COD 1537778) in space group F-43m."]}, "run_times": {"this_property": ["The learned potential PET-OMat, first guess at the structure, which DFT may not use (2 atoms): 11 s on 4 vCPUs (AMD EPYC).", "The learned potential PET-OMat, screening and relaxations of candidate slabs, 4 runs (at most 112 atoms): from 34 s (1 face) to 2.1 min (8 faces) on 16 vCPUs (AMD EPYC), summing to 5.6 min.", "r²SCAN+rVV10 relaxation in a fixed cell, 5 runs (cell with vacuum): from 13 s (10 atoms, 81 k-points, 5 steps) to 85 s (48 atoms, 18 k-points, 6 steps) on 16 vCPUs (AMD EPYC), summing to 3.4 min.", "r²SCAN+rVV10 single point, 5 runs: from 19 s (14 atoms, 117 k-points, cell with vacuum) to 56 s (48 atoms, 36 k-points, cell with vacuum) on 16 vCPUs (AMD EPYC), summing to 2.9 min.", "r²SCAN+rVV10 single point, 5 runs: from 24 s (10 atoms, 169 k-points, cell with vacuum) to 72 s (4 atoms, 1,953 k-points) on 4 vCPUs (AMD EPYC), summing to 3.9 min.", "Together these used 3.5 vCPU-hours.", "These runs were for 5 cuts of its faces together."]}}